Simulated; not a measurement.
{"series": "A molecule breaks one of a surface atom's bonds (the proton's relay: none; the surface: β-Si₃N₄(0001) with 6.0 NH₂ and 6.0 NH per nm²; the site: 1; the bond: to *NH (a back bond); the atom's end groups: F; the atom's bonds to the solid: 3; the reacting element: Sn)", "what_changes": "the etchant", "about": "These values are gathered from the members' own records, and the series may have further members that aren't given here. A pair of members is compared in the methods that have both. The methods disagree on it if two put it in opposite orders, each by more than any stated margin, and it's otherwise too close to tell if one is within that margin. Signs are counted likewise. A percentage is null where the mean size is within the margin. Agreement between methods doesn't show that they're right.", "quantities": [{"quantity": "the barrier from the lowest earlier minimum on the surface to the saddle, in eV", "methods_and_checks": [{"for": ["HCl"], "about": "Plane-wave PAW DFT on slabs in VASP 6.6.1, with no zero-point terms. A learned potential proposed the structures, r²SCAN+rVV10 converged them, and any other method is a single point on those. Where 17 saddles from the same search were set against experiments, mostly for small molecules on silicon and metals, r²SCAN+rVV10's energy from the gas was off by 0.38 eV on average (70% of their mean size), and too low in 16. Against seven measured activation energies of eliminations from silanes, halodisilanes and germanes in the gas, r²SCAN+rVV10 with zero-point terms was off by 0.18 eV on average (8%), and missed our mark on the changes between like reactions (0.28 eV off, or about 100% of their mean size). On those molecules ωB97M-V (7%) and CCSD(T) (5%) met our marks. The highest step of one atom's removal didn't predict the measured activation energies of eight whole etches of Si and SiO₂, and missed our mark. Three of those, all by halogens or their atoms, had a stage for which no path to a stable product was found, and the other five were off by 0.8 eV on average (about 80%). These checks, and any counts of repeated searches, are from calculations in our DFT code, another code. The quickest 26 of 28 steps that were searched afresh in both codes had the same sort of outcome, though in one a search found only a part of the path. Their r²SCAN+rVV10 barriers and other energies differed by a mean 0.018 eV (under 2%), and by at most 0.05 eV but for two reaction energies (0.13 and 0.28 eV), whose searches probably found different products. The other 2 weren't compared. RPBE has no dispersion term, so can put a state that dispersion binds, as it does a large adsorbed molecule, far too high. The methods' agreement is therefore also counted without it."}, {"for": ["HF", "H₂O"], "about": "Plane-wave PAW DFT on slabs in VASP 6.6.1, with no zero-point terms. A learned potential proposed the structures, r²SCAN+rVV10 converged them, and any other method is a single point on those. Where 17 saddles from the same search were set against experiments, mostly for small molecules on silicon and metals, r²SCAN+rVV10's energy from the gas was off by 0.38 eV on average (70% of their mean size), and too low in 16. Against seven measured activation energies of eliminations from silanes, halodisilanes and germanes in the gas, r²SCAN+rVV10 with zero-point terms was off by 0.18 eV on average (8%), and missed our mark on the changes between like reactions (0.28 eV off, or about 100% of their mean size). On those molecules ωB97M-V (7%) and CCSD(T) (5%) met our marks. The highest step of one atom's removal didn't predict the measured activation energies of eight whole etches of Si and SiO₂, and missed our mark. Three of those, all by halogens or their atoms, had a stage for which no path to a stable product was found, and the other five were off by 0.8 eV on average (about 80%). These checks, and any counts of repeated searches, are from calculations in our DFT code, another code. The quickest 26 of 28 steps that were searched afresh in both codes had the same sort of outcome, though in one a search found only a part of the path. Their r²SCAN+rVV10 barriers and other energies differed by a mean 0.018 eV (under 2%), and by at most 0.05 eV but for two reaction energies (0.13 and 0.28 eV), whose searches probably found different products. The other 2 weren't compared. RPBE has no dispersion term, so can put a state that dispersion binds, as it does a large adsorbed molecule, far too high. The methods' agreement is therefore also counted without it. A value “on a cluster” is a hybrid's on the slab, corrected to the named method on a cluster that is cut from it, and so isn't independent of that hybrid's."}], "members": [{"member": "HCl", "note": "No path was found. The bond may stay as a dative one, so this is an addition across it."}, {"member": "HF", "note": "Its own record lists a doubt. Its saddle is very loose, or another motion's. The bond may stay as a dative one, so this is an addition across it.", "r²SCAN+rVV10": 0.67, "CCSD(T) on a cluster": 0.83, "HSE06-D3(BJ)": 0.73, "rev-vdW-DF2": 0.71, "RPBE": 0.81, "ωB97M-V on a cluster": 0.79}, {"member": "H₂O", "note": "Its own record lists a doubt. The bond may stay as a dative one, so this is an addition across it.", "r²SCAN+rVV10": 0.57, "CCSD(T) on a cluster": 0.71, "HSE06-D3(BJ)": 0.6, "rev-vdW-DF2": 0.57, "RPBE": 0.61, "ωB97M-V on a cluster": 0.72}], "agreement": {"margin": 0.03, "all methods but CCSD(T) on a cluster and RPBE and ωB97M-V on a cluster": {"on_each_member's_sign": {"agree": 2, "disagree": 0}, "on_each_pair's_order": {"agree": 1, "disagree": 0}}, "all methods": {"on_each_member's_sign": {"agree": 2, "disagree": 0}, "on_each_pair's_order": {"agree": 1, "disagree": 0}}, "HSE06-D3(BJ) against r²SCAN+rVV10": {"on_each_member's_sign": {"agree": 2, "disagree": 0}, "on_each_pair's_order": {"agree": 1, "disagree": 0}, "mean_difference": 0.045, "mean_absolute_difference_as_percent_of_the_mean_size": 7.3, "mean_absolute_difference_in_changes_between_members_as_percent_of_their_mean_size": 30.0}, "rev-vdW-DF2 against r²SCAN+rVV10": {"on_each_member's_sign": {"agree": 2, "disagree": 0}, "on_each_pair's_order": {"agree": 1, "disagree": 0}, "mean_difference": 0.02, "mean_absolute_difference_as_percent_of_the_mean_size": 3.2, "mean_absolute_difference_in_changes_between_members_as_percent_of_their_mean_size": 40.0}, "CCSD(T) on a cluster against r²SCAN+rVV10": {"on_each_member's_sign": {"agree": 2, "disagree": 0}, "on_each_pair's_order": {"agree": 1, "disagree": 0}, "mean_difference": 0.15, "mean_absolute_difference_as_percent_of_the_mean_size": 24.2, "mean_absolute_difference_in_changes_between_members_as_percent_of_their_mean_size": 20.0}, "RPBE against r²SCAN+rVV10": {"on_each_member's_sign": {"agree": 2, "disagree": 0}, "on_each_pair's_order": {"agree": 1, "disagree": 0}, "mean_difference": 0.09, "mean_absolute_difference_as_percent_of_the_mean_size": 14.5, "mean_absolute_difference_in_changes_between_members_as_percent_of_their_mean_size": 100.0}, "ωB97M-V on a cluster against r²SCAN+rVV10": {"on_each_member's_sign": {"agree": 2, "disagree": 0}, "on_each_pair's_order": {"agree": 1, "disagree": 0}, "mean_difference": 0.135, "mean_absolute_difference_as_percent_of_the_mean_size": 21.8, "mean_absolute_difference_in_changes_between_members_as_percent_of_their_mean_size": 30.0}}}, {"quantity": "the largest rise on the whole way from the reactants to the products, any desorption included, in eV", "methods_and_checks": [{"for": ["HCl"], "about": "Plane-wave PAW DFT on slabs in VASP 6.6.1, with no zero-point terms. A learned potential proposed the structures, r²SCAN+rVV10 converged them, and any other method is a single point on those. Where 17 saddles from the same search were set against experiments, mostly for small molecules on silicon and metals, r²SCAN+rVV10's energy from the gas was off by 0.38 eV on average (70% of their mean size), and too low in 16. Against seven measured activation energies of eliminations from silanes, halodisilanes and germanes in the gas, r²SCAN+rVV10 with zero-point terms was off by 0.18 eV on average (8%), and missed our mark on the changes between like reactions (0.28 eV off, or about 100% of their mean size). On those molecules ωB97M-V (7%) and CCSD(T) (5%) met our marks. The highest step of one atom's removal didn't predict the measured activation energies of eight whole etches of Si and SiO₂, and missed our mark. Three of those, all by halogens or their atoms, had a stage for which no path to a stable product was found, and the other five were off by 0.8 eV on average (about 80%). These checks, and any counts of repeated searches, are from calculations in our DFT code, another code. The quickest 26 of 28 steps that were searched afresh in both codes had the same sort of outcome, though in one a search found only a part of the path. Their r²SCAN+rVV10 barriers and other energies differed by a mean 0.018 eV (under 2%), and by at most 0.05 eV but for two reaction energies (0.13 and 0.28 eV), whose searches probably found different products. The other 2 weren't compared. RPBE has no dispersion term, so can put a state that dispersion binds, as it does a large adsorbed molecule, far too high. The methods' agreement is therefore also counted without it."}, {"for": ["HF", "H₂O"], "about": "Plane-wave PAW DFT on slabs in VASP 6.6.1, with no zero-point terms. A learned potential proposed the structures, r²SCAN+rVV10 converged them, and any other method is a single point on those. Where 17 saddles from the same search were set against experiments, mostly for small molecules on silicon and metals, r²SCAN+rVV10's energy from the gas was off by 0.38 eV on average (70% of their mean size), and too low in 16. Against seven measured activation energies of eliminations from silanes, halodisilanes and germanes in the gas, r²SCAN+rVV10 with zero-point terms was off by 0.18 eV on average (8%), and missed our mark on the changes between like reactions (0.28 eV off, or about 100% of their mean size). On those molecules ωB97M-V (7%) and CCSD(T) (5%) met our marks. The highest step of one atom's removal didn't predict the measured activation energies of eight whole etches of Si and SiO₂, and missed our mark. Three of those, all by halogens or their atoms, had a stage for which no path to a stable product was found, and the other five were off by 0.8 eV on average (about 80%). These checks, and any counts of repeated searches, are from calculations in our DFT code, another code. The quickest 26 of 28 steps that were searched afresh in both codes had the same sort of outcome, though in one a search found only a part of the path. Their r²SCAN+rVV10 barriers and other energies differed by a mean 0.018 eV (under 2%), and by at most 0.05 eV but for two reaction energies (0.13 and 0.28 eV), whose searches probably found different products. The other 2 weren't compared. RPBE has no dispersion term, so can put a state that dispersion binds, as it does a large adsorbed molecule, far too high. The methods' agreement is therefore also counted without it. A value “on a cluster” is a hybrid's on the slab, corrected to the named method on a cluster that is cut from it, and so isn't independent of that hybrid's."}], "members": [{"member": "HCl", "note": "No path was found. The bond may stay as a dative one, so this is an addition across it."}, {"member": "HF", "note": "Its own record lists a doubt. Its saddle is very loose, or another motion's. The bond may stay as a dative one, so this is an addition across it.", "r²SCAN+rVV10": 0.67, "CCSD(T) on a cluster": 0.83, "HSE06-D3(BJ)": 0.73, "rev-vdW-DF2": 0.71, "RPBE": 0.81, "ωB97M-V on a cluster": 0.79}, {"member": "H₂O", "note": "Its own record lists a doubt. The bond may stay as a dative one, so this is an addition across it.", "r²SCAN+rVV10": 0.57, "CCSD(T) on a cluster": 0.71, "HSE06-D3(BJ)": 0.6, "rev-vdW-DF2": 0.57, "RPBE": 0.83, "ωB97M-V on a cluster": 0.72}], "agreement": {"margin": 0.03, "all methods but CCSD(T) on a cluster and RPBE and ωB97M-V on a cluster": {"on_each_member's_sign": {"agree": 2, "disagree": 0}, "on_each_pair's_order": {"agree": 1, "disagree": 0}}, "all methods": {"on_each_member's_sign": {"agree": 2, "disagree": 0}, "on_each_pair's_order": {"agree": 0, "disagree": 0, "too_close_to_tell": 1}}, "HSE06-D3(BJ) against r²SCAN+rVV10": {"on_each_member's_sign": {"agree": 2, "disagree": 0}, "on_each_pair's_order": {"agree": 1, "disagree": 0}, "mean_difference": 0.045, "mean_absolute_difference_as_percent_of_the_mean_size": 7.3, "mean_absolute_difference_in_changes_between_members_as_percent_of_their_mean_size": 30.0}, "rev-vdW-DF2 against r²SCAN+rVV10": {"on_each_member's_sign": {"agree": 2, "disagree": 0}, "on_each_pair's_order": {"agree": 1, "disagree": 0}, "mean_difference": 0.02, "mean_absolute_difference_as_percent_of_the_mean_size": 3.2, "mean_absolute_difference_in_changes_between_members_as_percent_of_their_mean_size": 40.0}, "CCSD(T) on a cluster against r²SCAN+rVV10": {"on_each_member's_sign": {"agree": 2, "disagree": 0}, "on_each_pair's_order": {"agree": 1, "disagree": 0}, "mean_difference": 0.15, "mean_absolute_difference_as_percent_of_the_mean_size": 24.2, "mean_absolute_difference_in_changes_between_members_as_percent_of_their_mean_size": 20.0}, "RPBE against r²SCAN+rVV10": {"on_each_member's_sign": {"agree": 2, "disagree": 0}, "on_each_pair's_order": {"agree": 0, "disagree": 0, "too_close_to_tell": 1}, "mean_difference": 0.2, "mean_absolute_difference_as_percent_of_the_mean_size": 32.3, "mean_absolute_difference_in_changes_between_members_as_percent_of_their_mean_size": 120.0}, "ωB97M-V on a cluster against r²SCAN+rVV10": {"on_each_member's_sign": {"agree": 2, "disagree": 0}, "on_each_pair's_order": {"agree": 1, "disagree": 0}, "mean_difference": 0.135, "mean_absolute_difference_as_percent_of_the_mean_size": 21.8, "mean_absolute_difference_in_changes_between_members_as_percent_of_their_mean_size": 30.0}}}, {"quantity": "the saddle's energy from the gas, in eV", "methods_and_checks": [{"for": ["HCl"], "about": "Plane-wave PAW DFT on slabs in VASP 6.6.1, with no zero-point terms. A learned potential proposed the structures, r²SCAN+rVV10 converged them, and any other method is a single point on those. Where 17 saddles from the same search were set against experiments, mostly for small molecules on silicon and metals, r²SCAN+rVV10's energy from the gas was off by 0.38 eV on average (70% of their mean size), and too low in 16. Against seven measured activation energies of eliminations from silanes, halodisilanes and germanes in the gas, r²SCAN+rVV10 with zero-point terms was off by 0.18 eV on average (8%), and missed our mark on the changes between like reactions (0.28 eV off, or about 100% of their mean size). On those molecules ωB97M-V (7%) and CCSD(T) (5%) met our marks. The highest step of one atom's removal didn't predict the measured activation energies of eight whole etches of Si and SiO₂, and missed our mark. Three of those, all by halogens or their atoms, had a stage for which no path to a stable product was found, and the other five were off by 0.8 eV on average (about 80%). These checks, and any counts of repeated searches, are from calculations in our DFT code, another code. The quickest 26 of 28 steps that were searched afresh in both codes had the same sort of outcome, though in one a search found only a part of the path. Their r²SCAN+rVV10 barriers and other energies differed by a mean 0.018 eV (under 2%), and by at most 0.05 eV but for two reaction energies (0.13 and 0.28 eV), whose searches probably found different products. The other 2 weren't compared. RPBE has no dispersion term, so can put a state that dispersion binds, as it does a large adsorbed molecule, far too high. The methods' agreement is therefore also counted without it."}, {"for": ["HF", "H₂O"], "about": "Plane-wave PAW DFT on slabs in VASP 6.6.1, with no zero-point terms. A learned potential proposed the structures, r²SCAN+rVV10 converged them, and any other method is a single point on those. Where 17 saddles from the same search were set against experiments, mostly for small molecules on silicon and metals, r²SCAN+rVV10's energy from the gas was off by 0.38 eV on average (70% of their mean size), and too low in 16. Against seven measured activation energies of eliminations from silanes, halodisilanes and germanes in the gas, r²SCAN+rVV10 with zero-point terms was off by 0.18 eV on average (8%), and missed our mark on the changes between like reactions (0.28 eV off, or about 100% of their mean size). On those molecules ωB97M-V (7%) and CCSD(T) (5%) met our marks. The highest step of one atom's removal didn't predict the measured activation energies of eight whole etches of Si and SiO₂, and missed our mark. Three of those, all by halogens or their atoms, had a stage for which no path to a stable product was found, and the other five were off by 0.8 eV on average (about 80%). These checks, and any counts of repeated searches, are from calculations in our DFT code, another code. The quickest 26 of 28 steps that were searched afresh in both codes had the same sort of outcome, though in one a search found only a part of the path. Their r²SCAN+rVV10 barriers and other energies differed by a mean 0.018 eV (under 2%), and by at most 0.05 eV but for two reaction energies (0.13 and 0.28 eV), whose searches probably found different products. The other 2 weren't compared. RPBE has no dispersion term, so can put a state that dispersion binds, as it does a large adsorbed molecule, far too high. The methods' agreement is therefore also counted without it. A value “on a cluster” is a hybrid's on the slab, corrected to the named method on a cluster that is cut from it, and so isn't independent of that hybrid's."}], "members": [{"member": "HCl", "note": "No path was found. The bond may stay as a dative one, so this is an addition across it."}, {"member": "HF", "note": "Its own record lists a doubt. Its saddle is very loose, or another motion's. The bond may stay as a dative one, so this is an addition across it.", "r²SCAN+rVV10": -0.13, "CCSD(T) on a cluster": 0.11, "HSE06-D3(BJ)": 0.01, "rev-vdW-DF2": -0.03, "RPBE": 0.36, "ωB97M-V on a cluster": 0.05}, {"member": "H₂O", "note": "Its own record lists a doubt. The bond may stay as a dative one, so this is an addition across it.", "r²SCAN+rVV10": 0.0, "CCSD(T) on a cluster": 0.31, "HSE06-D3(BJ)": 0.19, "rev-vdW-DF2": 0.14, "RPBE": 0.83, "ωB97M-V on a cluster": 0.25}], "agreement": {"margin": 0.03, "all methods but CCSD(T) on a cluster and RPBE and ωB97M-V on a cluster": {"on_each_member's_sign": {"agree": 0, "disagree": 0, "too_close_to_tell": 2}, "on_each_pair's_order": {"agree": 1, "disagree": 0}}, "all methods": {"on_each_member's_sign": {"agree": 0, "disagree": 1, "too_close_to_tell": 1}, "on_each_pair's_order": {"agree": 1, "disagree": 0}}, "HSE06-D3(BJ) against r²SCAN+rVV10": {"on_each_member's_sign": {"agree": 0, "disagree": 0, "too_close_to_tell": 2}, "on_each_pair's_order": {"agree": 1, "disagree": 0}, "mean_difference": 0.165, "mean_absolute_difference_as_percent_of_the_mean_size": 253.8, "mean_absolute_difference_in_changes_between_members_as_percent_of_their_mean_size": 38.5}, "rev-vdW-DF2 against r²SCAN+rVV10": {"on_each_member's_sign": {"agree": 0, "disagree": 0, "too_close_to_tell": 2}, "on_each_pair's_order": {"agree": 1, "disagree": 0}, "mean_difference": 0.12, "mean_absolute_difference_as_percent_of_the_mean_size": 184.6, "mean_absolute_difference_in_changes_between_members_as_percent_of_their_mean_size": 30.8}, "CCSD(T) on a cluster against r²SCAN+rVV10": {"on_each_member's_sign": {"agree": 0, "disagree": 1, "too_close_to_tell": 1}, "on_each_pair's_order": {"agree": 1, "disagree": 0}, "mean_difference": 0.275, "mean_absolute_difference_as_percent_of_the_mean_size": 423.1, "mean_absolute_difference_in_changes_between_members_as_percent_of_their_mean_size": 53.8}, "RPBE against r²SCAN+rVV10": {"on_each_member's_sign": {"agree": 0, "disagree": 1, "too_close_to_tell": 1}, "on_each_pair's_order": {"agree": 1, "disagree": 0}, "mean_difference": 0.66, "mean_absolute_difference_as_percent_of_the_mean_size": 1015.4, "mean_absolute_difference_in_changes_between_members_as_percent_of_their_mean_size": 261.5}, "ωB97M-V on a cluster against r²SCAN+rVV10": {"on_each_member's_sign": {"agree": 0, "disagree": 1, "too_close_to_tell": 1}, "on_each_pair's_order": {"agree": 1, "disagree": 0}, "mean_difference": 0.215, "mean_absolute_difference_as_percent_of_the_mean_size": 330.8, "mean_absolute_difference_in_changes_between_members_as_percent_of_their_mean_size": 53.8}}}, {"quantity": "the adsorption energy, in eV"}, {"quantity": "the reaction energy, in eV", "methods_and_checks": [{"for": ["HCl"], "about": "Plane-wave PAW DFT on slabs in VASP 6.6.1, with no zero-point terms. A learned potential proposed the structures, r²SCAN+rVV10 converged them, and any other method is a single point on those. Where 17 saddles from the same search were set against experiments, mostly for small molecules on silicon and metals, r²SCAN+rVV10's energy from the gas was off by 0.38 eV on average (70% of their mean size), and too low in 16. Against seven measured activation energies of eliminations from silanes, halodisilanes and germanes in the gas, r²SCAN+rVV10 with zero-point terms was off by 0.18 eV on average (8%), and missed our mark on the changes between like reactions (0.28 eV off, or about 100% of their mean size). On those molecules ωB97M-V (7%) and CCSD(T) (5%) met our marks. The highest step of one atom's removal didn't predict the measured activation energies of eight whole etches of Si and SiO₂, and missed our mark. Three of those, all by halogens or their atoms, had a stage for which no path to a stable product was found, and the other five were off by 0.8 eV on average (about 80%). These checks, and any counts of repeated searches, are from calculations in our DFT code, another code. The quickest 26 of 28 steps that were searched afresh in both codes had the same sort of outcome, though in one a search found only a part of the path. Their r²SCAN+rVV10 barriers and other energies differed by a mean 0.018 eV (under 2%), and by at most 0.05 eV but for two reaction energies (0.13 and 0.28 eV), whose searches probably found different products. The other 2 weren't compared. RPBE has no dispersion term, so can put a state that dispersion binds, as it does a large adsorbed molecule, far too high. The methods' agreement is therefore also counted without it."}, {"for": ["HF", "H₂O"], "about": "Plane-wave PAW DFT on slabs in VASP 6.6.1, with no zero-point terms. A learned potential proposed the structures, r²SCAN+rVV10 converged them, and any other method is a single point on those. Where 17 saddles from the same search were set against experiments, mostly for small molecules on silicon and metals, r²SCAN+rVV10's energy from the gas was off by 0.38 eV on average (70% of their mean size), and too low in 16. Against seven measured activation energies of eliminations from silanes, halodisilanes and germanes in the gas, r²SCAN+rVV10 with zero-point terms was off by 0.18 eV on average (8%), and missed our mark on the changes between like reactions (0.28 eV off, or about 100% of their mean size). On those molecules ωB97M-V (7%) and CCSD(T) (5%) met our marks. The highest step of one atom's removal didn't predict the measured activation energies of eight whole etches of Si and SiO₂, and missed our mark. Three of those, all by halogens or their atoms, had a stage for which no path to a stable product was found, and the other five were off by 0.8 eV on average (about 80%). These checks, and any counts of repeated searches, are from calculations in our DFT code, another code. The quickest 26 of 28 steps that were searched afresh in both codes had the same sort of outcome, though in one a search found only a part of the path. Their r²SCAN+rVV10 barriers and other energies differed by a mean 0.018 eV (under 2%), and by at most 0.05 eV but for two reaction energies (0.13 and 0.28 eV), whose searches probably found different products. The other 2 weren't compared. RPBE has no dispersion term, so can put a state that dispersion binds, as it does a large adsorbed molecule, far too high. The methods' agreement is therefore also counted without it. A value “on a cluster” is a hybrid's on the slab, corrected to the named method on a cluster that is cut from it, and so isn't independent of that hybrid's."}], "members": [{"member": "HCl", "note": "Its own record lists a doubt. The bond may stay as a dative one, so this is an addition across it.", "r²SCAN+rVV10": -1.39, "HSE06-D3(BJ)": -1.29, "rev-vdW-DF2": -1.22, "RPBE": -0.61}, {"member": "HF", "note": "Its own record lists a doubt. The bond may stay as a dative one, so this is an addition across it.", "r²SCAN+rVV10": -1.29, "CCSD(T) on a cluster": -1.02, "HSE06-D3(BJ)": -1.06, "rev-vdW-DF2": -1.11, "RPBE": -0.61, "ωB97M-V on a cluster": -1.13}, {"member": "H₂O", "note": "Its own record lists a doubt. The bond may stay as a dative one, so this is an addition across it.", "r²SCAN+rVV10": -0.94, "CCSD(T) on a cluster": -0.74, "HSE06-D3(BJ)": -0.75, "rev-vdW-DF2": -0.79, "RPBE": -0.18, "ωB97M-V on a cluster": -0.8}], "agreement": {"margin": 0.03, "all methods but RPBE and CCSD(T) on a cluster and ωB97M-V on a cluster": {"on_each_member's_sign": {"agree": 3, "disagree": 0}, "on_each_pair's_order": {"agree": 3, "disagree": 0}}, "all methods": {"on_each_member's_sign": {"agree": 3, "disagree": 0}, "on_each_pair's_order": {"agree": 2, "disagree": 0, "too_close_to_tell": 1}}, "HSE06-D3(BJ) against r²SCAN+rVV10": {"on_each_member's_sign": {"agree": 3, "disagree": 0}, "on_each_pair's_order": {"agree": 3, "disagree": 0}, "mean_difference": 0.173, "mean_absolute_difference_as_percent_of_the_mean_size": 14.4, "mean_absolute_difference_in_changes_between_members_as_percent_of_their_mean_size": 28.9}, "rev-vdW-DF2 against r²SCAN+rVV10": {"on_each_member's_sign": {"agree": 3, "disagree": 0}, "on_each_pair's_order": {"agree": 3, "disagree": 0}, "mean_difference": 0.167, "mean_absolute_difference_as_percent_of_the_mean_size": 13.8, "mean_absolute_difference_in_changes_between_members_as_percent_of_their_mean_size": 6.7}, "RPBE against r²SCAN+rVV10": {"on_each_member's_sign": {"agree": 3, "disagree": 0}, "on_each_pair's_order": {"agree": 2, "disagree": 0, "too_close_to_tell": 1}, "mean_difference": 0.74, "mean_absolute_difference_as_percent_of_the_mean_size": 61.3, "mean_absolute_difference_in_changes_between_members_as_percent_of_their_mean_size": 22.2}, "CCSD(T) on a cluster against r²SCAN+rVV10": {"on_each_member's_sign": {"agree": 2, "disagree": 0}, "on_each_pair's_order": {"agree": 1, "disagree": 0}, "mean_difference": 0.235, "mean_absolute_difference_as_percent_of_the_mean_size": 21.1, "mean_absolute_difference_in_changes_between_members_as_percent_of_their_mean_size": 20.0}, "ωB97M-V on a cluster against r²SCAN+rVV10": {"on_each_member's_sign": {"agree": 2, "disagree": 0}, "on_each_pair's_order": {"agree": 1, "disagree": 0}, "mean_difference": 0.15, "mean_absolute_difference_as_percent_of_the_mean_size": 13.5, "mean_absolute_difference_in_changes_between_members_as_percent_of_their_mean_size": 5.7}}}]}